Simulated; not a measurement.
{"material": "amorphous HfSiO₄", "defect": "interstitial Fe", "method": "These results are calculated by density functional theory, in the hybrid HSE06 unless a key names another functional. The film is modelled by 6 periodic cells, with no surface, which were chosen from 8 for a low energy, a wide gap and few dangling bonds. First the learned potential PET-MAD-S 1.6 quenched them from the melt at about 70 K/ps, with springs to keep hot anions from pairing. r²SCAN then aged each by keeping whichever of over 100 local disturbances lowered it, and r²SCAN+rVV10 relaxed it to zero stress. Plain r²SCAN then relaxed its atoms once more. Each site is a random hollow of a cell. The film only relaxes about the defect, and isn't melted or annealed with it, so an impurity that was there during growth may be bonded otherwise. The search can move the defect by a bond or more, and to another place at each charge. Our plane-wave PAW DFT code relaxed each charge at fixed volume and spin, first in r²SCAN (500 eV) from distorted starts and from the neighbouring charges' structures, and then in HSE06 (450 eV) from the best of those, at Γ. Spin–orbit coupling and zero-point motion are left out. Charged cells have Kumagai and Oba's correction, and vertical levels that of Gake et al., both in our own code, with the film's dielectric constants from perturbation theory in r²SCAN, at Γ in one to three of its cells.", "known_error": "In our tests, mostly on vacancies, H and main-group guests in oxides and nitrides, a site's thermodynamic level in HSE06 moved by 0.05 eV in VASP at the same structures (root mean square), by 0.2 in a cell four times as large, and by 0.2 with 60% more starts, which moved a mean of six sites by 0.1. Most hardly moved, and a few by 1 eV or more. Those starts moved HSE06's vertical levels by 0.4 eV, and formation energies in both HSE06 and r²SCAN by 0.2, apart from two sites in Si₃N₄. Where we compared them, HSE06's gaps of such cells lay from about 1.5 eV under measured ones (SiO₂ and AlN) to about 1 over (Nb₂O₅), so whether a level near an edge is in a real film's gap isn't settled.", "check_against_measurements": "In HSE06, eleven vertical levels in amorphous oxides were 0.9 eV from measured absorption, photoemission and detrapping energies (root mean square), which misses our bar of 0.6, though an absorption also has the attraction that these leave out. The error in a change was 1.2 eV, against 2.1 for predicting none. HSE06's thermodynamic levels in two silicate glasses failed against redox potentials in melts: under 80% of pairs were in order, and changes were worse than predicting none. A melt compensates each charge and these cells don't, and the errors follow the defect's charge, by about 1 eV for each unit.", "definitions": "A level is the Fermi level at which two relaxed charges are equal in energy, whatever barrier lies between them. A vertical level keeps the atoms of its first charge, and has no attraction between electron and hole. Each method's edges are its own highest filled and lowest empty levels of the same cell with nothing added. They can be tail states, and they and the film's own traps can lie on the miscoordinated atoms that a fast quench leaves. U is the level at which a charge gains an electron less that at which it loses one. It is given only at sites where every carrier is on or beside the defect, and the spin on the Fe changes in both steps with no bond between anions made or broken, so its mean needn't be the difference of the mean levels. A carrier counts as spread if under about half of it lies in a sphere of 15 atoms' volume. So small a cell can't hold a shallow, hydrogen-like state. A state with no unpaired electron is spin-restricted. Each method has its own state of each charge, which is the lowest that it found, except that one with a spread carrier has to be 0.7 eV lower to count, and one with a carrier trapped elsewhere 0.5 eV. Charges that weren't tried can be lower, as the film itself can trap further carriers. A bond is any contact within 0.45 Å of the covalent radii's sum that no third atom bridges at over 80°. Formation energies have the Fermi level at the method's own valence edge, and exchange atoms with bcc Fe. They leave out what the glass itself gained, where undoing the defect shows a gain. If the Fe held all the change, its formal valence would be the charge. An atom's spin or share is that in its Voronoi cell.", "charges_tried": ["+3", "+2", "+1", "0"], "charges_left_out_as_too_large_for_the_cell": ["+4"], "site": "1 of 6", "place_angstrom": [11.54, 7.22, 4.44], "the_host_cells_atoms_by_number_of_bonds_in_r2scan": {"Hf": {"5": 2, "6": 12, "7": 2, "8": 2}, "O": {"2": 36, "3": 31, "4": 5}, "Si": {"4": 17, "5": 1}}, "structure_before_relaxing_made_from_the_r2scan_host": {"lattice_angstrom": [[11.572, 0.355, 0.356], [0.357, 11.033, -0.283], [0.352, -0.285, 11.253]], "positions_angstrom": {"Hf1": [3.25, 3.2, 6.67], "Hf2": [8.77, 5.44, 6.01], "Hf3": [0.59, 6.2, 6.61], "Hf4": [2.67, 8.62, 6.15], "Hf5": [2.84, 6.57, 9.41], "Hf6": [0.67, 9.71, -0.12], "Hf7": [3.5, 2.41, 3.36], "Hf8": [0.32, 1.63, 1.77], "Hf9": [6.57, 3.13, 6.55], "Hf10": [3.47, 0.75, 0.31], "Hf11": [0.49, 3.52, 4.79], "Hf12": [5.27, 6.72, 6.67], "Hf13": [10.59, 7.65, 10.1], "Hf14": [1.68, 0.74, 9.2], "Hf15": [11.48, 4.37, 10.07], "Hf16": [1.31, 0.48, 5.88], "Hf17": [6.05, 4.79, 9.26], "Hf18": [9.54, 1.51, 6.75], "O19": [0.95, 11.45, 3.17], "O20": [2.25, 2.2, 5.0], "O21": [1.36, 9.3, 1.7], "O22": [9.23, 7.22, 6.86], "O23": [10.44, 0.63, 1.52], "O24": [2.72, 4.37, 1.02], "O25": [3.57, 7.61, -0.39], "O26": [12.03, 2.6, 9.55], "O27": [6.79, 7.86, 6.3], "O28": [2.51, 6.87, 7.48], "O29": [1.27, 7.74, 10.05], "O30": [8.77, 8.81, 4.76], "O31": [7.35, 1.3, 6.93], "O32": [4.82, 6.25, 8.56], "O33": [0.79, 5.78, 1.98], "O34": [4.19, 7.6, 5.08], "O35": [7.98, 6.93, 1.69], "O36": [8.7, 7.55, 10.51], "O37": [-0.24, 2.93, 3.08], "O38": [8.14, 6.01, 4.29], "O39": [10.87, 5.4, 5.78], "O40": [4.35, 8.7, 7.47], "O41": [11.38, 2.32, 6.17], "O42": [5.96, 10.83, 7.88], "O43": [2.33, 1.64, 7.45], "O44": [4.88, 3.63, 7.69], "O45": [1.59, -0.82, 7.57], "O46": [10.54, 9.04, 8.75], "O47": [7.94, 2.31, 10.97], "O48": [0.63, 8.27, 6.69], "O49": [7.37, 4.51, 2.29], "O50": [1.61, 0.21, 11.35], "O51": [9.88, 5.38, 2.55], "O52": [4.13, 5.16, 5.46], "O53": [1.75, 9.58, 4.54], "O54": [8.53, -0.8, 2.84], "O55": [9.13, 0.39, 5.13], "O56": [3.86, 10.68, 9.33], "O57": [8.26, 9.83, 7.06], "O58": [7.31, 3.33, 8.68], "O59": [2.26, 4.65, 9.83], "O60": [8.8, 3.46, 6.42], "O61": [4.78, 4.02, 10.45], "O62": [3.35, 6.24, 2.9], "O63": [3.01, 2.12, 10.37], "O64": [1.59, 4.37, 6.51], "O65": [11.44, 6.11, 8.83], "O66": [4.05, 9.95, 0.64], "O67": [9.31, 1.62, 8.73], "O68": [11.15, 5.99, 11.46], "O69": [11.04, 9.53, 3.81], "O70": [12.18, 10.65, 9.55], "O71": [4.76, 1.98, 5.74], "O72": [7.08, 1.96, 2.25], "O73": [11.33, 11.1, 6.94], "O74": [7.05, 5.64, 10.69], "O75": [2.15, 4.15, 3.54], "O76": [9.59, 4.01, 9.84], "O77": [5.38, 1.24, 0.36], "O78": [3.33, -0.32, 5.83], "O79": [6.33, 10.63, 5.29], "O80": [10.3, 9.41, 0.4], "O81": [6.86, 3.3, 4.59], "O82": [6.02, 8.14, 0.68], "O83": [4.99, 3.48, 2.77], "O84": [5.7, 8.91, 9.7], "O85": [4.37, 0.65, 3.6], "O86": [2.46, 1.77, 1.84], "O87": [7.9, 0.17, 0.53], "O88": [1.85, 6.72, 5.0], "O89": [11.48, 3.96, 0.87], "O90": [6.81, 5.27, 6.91], "Si91": [6.59, 3.31, 3.01], "Si92": [7.07, 10.86, 6.71], "Si93": [3.26, 3.67, 10.72], "Si94": [2.26, 5.2, 2.3], "Si95": [9.12, -0.37, 1.41], "Si96": [0.91, 9.81, 3.16], "Si97": [11.12, 5.43, 1.56], "Si98": [4.96, 9.76, 8.54], "Si99": [8.31, 8.41, 6.26], "Si100": [9.52, 10.05, 4.04], "Si101": [4.74, 8.7, -0.11], "Si102": [7.26, 7.19, 0.26], "Si103": [11.75, 9.94, 8.05], "Si104": [6.94, 1.49, 0.7], "Si105": [8.58, 2.77, 9.56], "Si106": [3.35, 6.29, 4.53], "Si107": [4.61, 0.39, 5.17], "Si108": [8.31, 5.74, 2.7], "Fe109": [11.54, 7.22, 4.44]}}, "gap_in_hse06_ev": 5.88, "gap_in_r2scan_ev": 4.72, "levels": [{"charges": "+3/+2", "above_valence_edge_in_hse06_ev": 0.32, "below_conduction_edge_in_hse06_ev": 5.56, "above_valence_edge_in_r2scan_ev": -0.03}, {"charges": "+2/+1", "above_valence_edge_in_hse06_ev": 3.55, "below_conduction_edge_in_hse06_ev": 2.33, "above_valence_edge_in_r2scan_ev": 2.46}, {"charges": "+1/0", "above_valence_edge_in_hse06_ev": 5.02, "below_conduction_edge_in_hse06_ev": 0.86, "above_valence_edge_in_r2scan_ev": 3.78}], "vertical_levels": [{"from_charge": "+3", "to_charge": "+2", "above_valence_edge_in_hse06_ev": 1.57, "below_conduction_edge_in_hse06_ev": 4.31}, {"from_charge": "+2", "to_charge": "+3", "above_valence_edge_in_hse06_ev": -1.0, "below_conduction_edge_in_hse06_ev": 6.88, "notes_on_hse06": ["Here it lies within the valence band."]}, {"from_charge": "+2", "to_charge": "+1", "above_valence_edge_in_hse06_ev": 4.7, "below_conduction_edge_in_hse06_ev": 1.18}, {"from_charge": "+1", "to_charge": "+2", "above_valence_edge_in_hse06_ev": 2.29, "below_conduction_edge_in_hse06_ev": 3.59}, {"from_charge": "0", "to_charge": "+1", "above_valence_edge_in_hse06_ev": 3.47, "below_conduction_edge_in_hse06_ev": 2.41}], "u_by_charge_in_hse06_ev": {"+2": 3.23, "+1": 1.47}, "states_in_hse06": [{"charge": "+3", "unpaired_electrons": 5, "carriers": "on or beside the defect", "lowest_of_the_charges_tried_at_fermi_levels": "below 0.32 eV", "formation_energy_in_r2scan_ev": -2.83, "correction_included_in_hse06_ev": 2.17, "bonds_of_the_added_Fe": "O at 1.90, O at 2.00, O at 2.02, O at 2.02, O at 2.42 Å", "atoms_with_most_spin": [{"atom": "Fe109", "spin": 4.31}, {"atom": "O39", "spin": 0.21, "from_the_added_atom_angstrom": 1.9, "bonds": "Fe at 1.90, Hf at 2.19, Hf at 2.22, Hf at 2.67 Å"}, {"atom": "O88", "spin": 0.15, "from_the_added_atom_angstrom": 2.0, "bonds": "Si at 1.69, Fe at 2.00, Hf at 2.33, Hf at 2.69 Å"}, {"atom": "O69", "spin": 0.1, "from_the_added_atom_angstrom": 2.0, "bonds": "Si at 1.73, Si at 1.74, Fe at 2.02 Å"}], "other_minima": [{"uncorrected_energy_over_this_in_hse06_ev": 0.23, "unpaired_electrons": 3, "carriers": "some trapped elsewhere in the film"}], "unpaired_electrons_tried_in_either_method": [1, 3, 5], "starts": {"HSE06": 2, "r²SCAN": 18}, "largest_force_ev_per_angstrom": 0.027, "relaxed_positions_of_atoms_that_moved_over_0.15_angstrom": {"Hf2": [8.51, 5.4, 6.05], "Hf4": [2.73, 8.76, 6.18], "O19": [0.79, 11.37, 3.1], "O22": [9.21, 7.08, 6.92], "O24": [2.57, 4.43, 0.92], "O27": [6.82, 7.7, 6.24], "O30": [8.93, 8.61, 4.82], "O33": [0.8, 5.89, 2.1], "O39": [11.06, 5.8, 5.37], "O49": [7.66, 4.4, 2.35], "O51": [10.01, 5.83, 2.71], "O54": [8.79, -0.97, 2.88], "O55": [9.37, 0.18, 5.18], "O69": [11.2, 9.1, 3.9], "O87": [7.86, 0.08, 0.66], "O88": [1.7, 6.75, 4.72], "O89": [11.37, 4.06, 0.92], "Si100": [9.65, 9.86, 4.1], "Fe109": [11.54, 7.12, 4.08]}}, {"charge": "+2", "unpaired_electrons": 4, "carriers": "on or beside the defect", "lowest_of_the_charges_tried_at_fermi_levels": "above 0.32 eV and below 3.55 eV", "formation_energy_in_r2scan_ev": -2.86, "correction_included_in_hse06_ev": 1.13, "bonds_of_the_added_Fe": "O at 2.06, O at 2.12, O at 2.16, O at 2.24 Å", "atoms_with_most_spin": [{"atom": "Fe109", "spin": 3.77}], "unpaired_electrons_tried_in_either_method": [0, 2, 4], "starts": {"HSE06": 1, "r²SCAN": 12}, "largest_force_ev_per_angstrom": 0.046, "relaxed_positions_of_atoms_that_moved_over_0.15_angstrom": {"O30": [8.9, 8.67, 4.79], "O39": [10.97, 5.66, 5.5], "O49": [7.57, 4.41, 2.32], "O51": [9.95, 5.7, 2.68], "O54": [8.7, -0.91, 2.86], "O55": [9.3, 0.25, 5.16], "O69": [11.15, 9.23, 3.87], "O88": [1.74, 6.72, 4.86], "Si100": [9.6, 9.93, 4.07], "Fe109": [11.37, 7.19, 4.1]}}, {"charge": "+1", "unpaired_electrons": 3, "carriers": "on or beside the defect", "lowest_of_the_charges_tried_at_fermi_levels": "above 3.55 eV and below 5.02 eV", "formation_energy_in_r2scan_ev": -0.4, "correction_included_in_hse06_ev": 0.38, "bonds_of_the_added_Fe": "O at 2.15, O at 2.20, O at 2.28 Å", "atoms_with_most_spin": [{"atom": "Fe109", "spin": 3.07}], "unpaired_electrons_tried_in_either_method": [1, 3, 5], "starts": {"HSE06": 1, "r²SCAN": 13}, "largest_force_ev_per_angstrom": 0.034, "relaxed_positions_of_atoms_that_moved_over_0.15_angstrom": {"O30": [8.89, 8.7, 4.78], "O39": [10.87, 5.48, 5.63], "O51": [9.91, 5.54, 2.62], "O69": [11.12, 9.35, 3.88], "Fe109": [11.25, 7.27, 4.4]}}, {"charge": "0", "unpaired_electrons": 2, "carriers": "on or beside the defect", "lowest_of_the_charges_tried_at_fermi_levels": "above 5.02 eV", "formation_energy_in_r2scan_ev": 3.37, "bonds_of_the_added_Fe": "O at 1.99, O at 2.08, O at 2.30 Å", "atoms_with_most_spin": [{"atom": "Fe109", "spin": 2.7}, {"atom": "Hf3", "spin": -0.32, "from_the_added_atom_angstrom": 2.5, "bonds": "O at 2.07, O at 2.11, O at 2.11, O at 2.19, O at 2.23, O at 2.26 Å"}, {"atom": "Hf11", "spin": -0.19, "from_the_added_atom_angstrom": 2.7, "bonds": "O at 1.96, O at 2.06, O at 2.10, O at 2.19, O at 2.20, O at 2.21 Å"}], "other_minima": [{"uncorrected_energy_over_this_in_hse06_ev": 0.21, "unpaired_electrons": 4}], "unpaired_electrons_tried_in_either_method": [0, 2, 4], "starts": {"HSE06": 2, "r²SCAN": 18}, "largest_force_ev_per_angstrom": 0.043, "relaxed_positions_of_atoms_that_moved_over_0.15_angstrom": {"O28": [2.64, 6.86, 7.37], "O39": [10.71, 5.32, 5.82], "O49": [7.54, 4.43, 2.31], "O51": [9.95, 5.58, 2.63], "O88": [1.86, 6.82, 4.86], "Fe109": [11.58, 6.55, 4.52]}}]}